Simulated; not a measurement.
{"formula": "Hf2NbAu", "space_group": "P4/mmm", "property": "optical response and colour of a metal", "method": {"name": "r²SCAN", "program": "dft", "known_error": "In our tests on 21 metals, its reflectance near 633 nm missed the measured one by 4 percentage points in the median, but by 19 to 28 in copper, TiN and AuAl₂, and in an earlier test by 38 in VN."}, "notes": ["The spectrum is that of independent particles, without local fields or spin–orbit coupling. The free electrons' damping isn't calculated, but taken as 0.1 eV. The transitions between bands are smeared by 0.1 eV, and their lifetimes, which would smooth peaks and dips, are left out.", "A reflectance is a flat surface's at normal incidence, and the colour is that of its mirror reflection in daylight. They and ε are means over polarisations. The film is free-standing and has that mean ε, and the sunlight is AM1.5G. The sphere is far smaller than the wavelength, and a value for a range is a mean over photon energy.", "r²SCAN puts the filled d bands of Au too high, so any transitions from them begin too low, in a true metal by some tenths of an eV.", "The lowest plasmon is taken as the first energy at which ε₁ rises through zero with an ε₂ under 2, or under 5 if that zero is sharp. The strongest peak of energy loss can lie far higher. Over 8 eV ε₁ often grazes zero, so the plasmon can be many eV wide, and another zero could have counted. Its energy hasn't been tested against measurement."], "values": {"unscreened_plasma_energy_of_free_electrons_eV": 5.4, "least_unscreened_plasma_energy_over_polarisations_eV": 4.51, "polarisation_of_plasmon_and_onset": "across c", "lowest_plasmon_eV": 14.93, "interband_onset_eV": null, "reflectance_percent": {"450 nm": 48, "550 nm": 52, "633 nm": 56, "650 nm": 56}, "permittivity_at_633_nm": {"ε1": -2.9, "ε2": 19}, "interband_ε2": {"0.5 eV": 57, "0.75 eV": 42, "1 eV": 42, "1.25 eV": 26, "1.5 eV": 18, "2 eV": 18, "3 eV": 13, "5 eV": 11}, "plasmonic_quality_−ε1/ε2_at_633_nm": 0.15, "colour_CIELAB": {"L*": 78, "a*": 1, "b*": 5, "C*": 5}, "sunlight_absorbed_by_an_opaque_piece_percent": 39, "daylight_through_a_10_nm_film_percent": 27, "width_of_hyperbolic_range_eV": 0.0, "absorption_of_a_small_sphere_in_water_um2_per_um3": {"400 to 700 nm": 17, "700 to 1350 nm": 5.5}, "mean_interband_ε2_from_800_to_2500_nm": 36}, "structure": {"cell": {"a": 3.41, "c": 6.703}, "sites": [["Hf", "2g", 0, 0, 0.2444], ["Nb", "1c", 0.5, 0.5, 0], ["Au", "1d", 0.5, 0.5, 0.5]], "relaxed_in": "r²SCAN", "starting_structure": "a calculated one from the Alexandria database"}, "ground_state": {"method": "r²SCAN", "program": "dft", "energy_above_hull_meV_per_atom": 58, "magnetic_order": "none"}, "notes_on_the_results": {"notes": ["The free electrons' plasma energy is 5.40 eV (5.8 across c and 4.5 along c). The plasmon is given for light polarised across c, where the crystal conducts best. That polarisation's ε₁ first rises through zero at 3.19 eV, but with an ε₂ of 11 that is too damped to count as a plasmon. The lowest zero that is sharp, or has little loss, is the plasmon at 14.93 eV.", "For light polarised across c, the ε₂ of the transitions between bands is already over 1 at 0.3 eV, the lowest energy that is looked at, so no onset is given. A clear window, in which it stays under 1 just above the plasmon, is looked for only where the plasmon lies under 5 eV.", "At 633 nm, by axis, ε is −5.2 + 20i across c and 1.7 + 18i along c. Depending on the polarisation, it reflects 59% across c and 50% along c, a contrast of 9 points.", "The absorption of a small sphere of it in water has no strong, clear peak between 0.5 and 5 eV, but rises to 44 μm² per μm³ by 5 eV. The sphere's plasmon needs ε₁ near −3.5 and a small ε₂.", "From 1.68 eV to 3.19 eV, ε₁ is negative for one polarisation and positive for another, and that is the widest of several such stretches. But to count as hyperbolic it has to be larger in size than ε₂ in both, and no such range is 0.05 eV wide. Within that stretch it comes nearest at 2.28 eV, where ε is −3.4 + 15i across c and 3.4 + 17i along c."]}, "run_times": {"this_property": ["r²SCAN single point with independent-particle optics (4 atoms, 810 k-points, 405-point k-mesh for the optics, 83 bands, k·p interpolation between the k-points): 41 s on 4 vCPUs (AMD EPYC)."]}}